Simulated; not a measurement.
{"formula": "Ni2IrPdSi2", "space_group": "P4mm", "property": "Mössbauer parameters", "of": {"nucleus": "193Ir"}, "method": {"name": "r²SCAN", "program": "dft", "known_error": "These runs use's own PAW data, which differ from the ground state's."}, "notes": ["Spin–orbit coupling is left out, which can move the gradients at and beside Ir. In our tests it moved some heavy elements' by next to nothing, and Bi's in Bi₂Se₃ by over half."], "values": {"sites": {"Ir": {"isomer_shift_mm_per_s": -1.39, "quadrupole_splitting_mm_per_s": -2.42, "Vzz_1e21_V_per_m2": -15.7, "asymmetry": 0, "Vzz_axis": "along c (towards a neighbouring Si)"}}}, "structure": {"cell": {"a": 3.497, "c": 6.052}, "sites": [["Ni", "2c", 0.5, 0, 0], ["Ir", "1a", 0, 0, 0.3596], ["Pd", "1b", 0.5, 0.5, 0.6378], ["Si", "1a", 0, 0, 0.7519], ["Si", "1b", 0.5, 0.5, 0.248]], "relaxed_in": "r²SCAN", "starting_structure": "a calculated one from the Open Quantum Materials Database"}, "ground_state": {"method": "r²SCAN", "program": "dft", "energy_above_hull_meV_per_atom": 18, "magnetic_order": "none"}, "notes_on_the_results": {"notes": ["The parameters are for atoms at rest. Velocities are for the γ ray of 73 keV. The splitting has the sign of eQVzz, for the ground level's tabulated quadrupole moment Q of +751 mb (Stone, IAEA, INDC(NDS)-0833, 2021).", "By Löwdin's projections in the DFT code, Ir's d orbitals hold 8.22 electrons, and dxy + dx²−y² − (dxz + dyz)/2 − dz² is +0.07, with z along the axis of Vzz. These counts move charge from anions to cations, so they compare only between sites with like neighbours, and to about 0.03 electron. A positive imbalance makes Vzz more positive, but uneven p orbitals, which aren't counted, often outweigh it.", "The isomer shift is against Ir metal, from the density at the nucleus by a straight line that is fitted to the measured shifts of 7 sites. So few sites make the known error itself unsure, and five of them are complex ions, which we calculated in salts of our own choice."]}, "run_times": {"this_property": ["r²SCAN single point with electric field gradients (6 atoms, 5,202 k-points): 94 s on 4 vCPUs (Intel Xeon).", "r²SCAN single point with electric field gradients on a coarser k-mesh as a check (6 atoms, 2,366 k-points): 23 s on 4 vCPUs (Intel Xeon).", "r²SCAN single point (6 atoms, 1,152 k-points): 20 s on 4 vCPUs (AMD EPYC).", "Together these used 9.1 vCPU-minutes."]}}